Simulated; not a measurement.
{"material": "Ba₀.₅Pb₀.₅Hf₀.₇₅Ti₀.₂₅O₃/LaScO₃ on LaScO₃(001)", "family": "junctions of perovskite oxides", "design": {"substrate": "LaScO3", "face": "001", "first": "Ba0.5Pb0.5Hf0.75Ti0.25O3", "second": "LaScO3"}, "junction": "Ba₀.₅Pb₀.₅Hf₀.₇₅Ti₀.₂₅O₃/LaScO₃ on LaScO₃(001)", "structure": "perovskite", "substrate": "LaScO₃", "face": "(001)", "method": {"program": "dft", "version": "0.2.0 for most permittivities and relaxations of superlattices", "settings": "PAW at 520 eV. Each layer is relaxed in r²SCAN as a strained bulk crystal. Its band edges are those of a dielectric-dependent hybrid, which is PBE0 with its share of exact exchange set once to the inverse of the layer's electronic permittivity in r²SCAN. r²SCAN adds the shifts from a finer k-mesh and from spin–orbit coupling. The potentials at the atoms of an r²SCAN superlattice line up the two layers, whose middles are held while the interfaces relax, and the barriers are the mean of its two interfaces'."}, "check_against_measurements": {"summary": "The barrier for holes was compared with five measured junctions (Schafranek et al., 2011; Treske et al., 2015; Baniecki et al., 2017; Kim et al., 2019; Hoffmann et al., 2026), which are too few for a verdict. Two of the five are photoemission values that their authors think 0.3 and 0.4 eV too small, and two more junctions were left out since laboratories disagree. Its mean error was 0.58 eV in a value, more than the measured values' mean size of 0.34 eV, and 0.43 eV in a change between two junctions, which beats predicting no change (0.73 eV) only through one of the five. Two barriers calculated as 1.1 eV were measured as 0.16 and 0.30 eV, and one calculated as −0.54 eV as 0.15 eV. HSE06, which hadn't been chosen beforehand, did better on the same five, with 0.37 eV in a value and 0.16 eV in a change. The barrier for electrons did worse than predicting no change, with a mean error of 1.2 eV on six junctions, whose values were derived from valence offsets and gaps, or from tunnelling fits that their authors call underestimates (Kim et al., 2017 and 2019; Cho et al., 2021). Alloys and the gaps are unchecked.", "properties": {"barrier for holes": {"bar": "missed, with too few cases, an error in a change of 0.43 eV, against a bar of 0.35 and 0.73 for predicting no change, and an error in a value of 0.58 eV, against a bar of 0.17", "least_change_taken_as_resolved": "0.75 eV"}}, "failed": {"barrier for electrons": "an error in a change of 0.83 eV, against a bar of 0.13 and 0.27 for predicting no change"}}, "warnings": "An alloy is one small ordered cell, the interfaces are undoped, and the atoms don't vibrate. Whether a layer could be grown, or would relax its strain, separate or take another structure, is untested. Each bulk layer keeps a centre of inversion, so a ferroelectric is calculated unpolarised. The superlattice's free planes can polarise. In five junctions with a titanate, barring their moves in the plane changed the r²SCAN line-up by up to 0.05 eV. Relaxed in the DFT code's r²SCAN, eleven alloys' lattice constants lay from 0.1% below to 0.8% above the interpolated ones, so an alloy's strains can be out by that much. Two B cations in equal amounts are in rock-salt order, whose gap may be far from a random alloy's. The layers share an AO plane at one interface and a BO₂ plane at the other, and the barriers are the mean of the two. Those planes leave no charge even where the cations' valences differ, so any electron gas is left out.", "definitions": "The barrier for electrons is the second layer's conduction edge less the first's, and that for holes is the first's valence edge less the second's. Of the four methods, the last is the result, and the only one that the check against measurements speaks of. The substrate only sets the lattice in the plane. Strain is positive under tension, against a lattice that in an alloy is interpolated linearly between calculated ones.", "barriers_from_the_first_layer_into_the_second_eV": {"r²SCAN": {"electrons": 1.512, "holes": 0.263}, "HSE06": {"electrons": 1.745, "holes": 0.504}, "dielectric-dependent hybrid": {"electrons": 1.817, "holes": 0.626}, "that hybrid with spin–orbit coupling": {"electrons": 1.848, "holes": 0.619}}, "calculated_alignment": "straddling (type I)", "layers": [{"material": "Ba₀.₅Pb₀.₅Hf₀.₇₅Ti₀.₂₅O₃", "is_an_ordered_model_of_an_alloy": true, "strains_along_the_cell_vectors_in_the_plane_percent": [-1.1, -1.1], "principal_strains_in_the_plane_percent": [-1.1, -1.1], "strain_along_the_growth_percent": 1.38, "mean_bonds_A": {"Hf–O": 2.078, "Ti–O": 1.989}, "mean_B_O_B_angles_degrees": {"in the plane": 168.4, "across the plane": 172.1}, "electronic_permittivity_r2scan": 5.37, "share_of_exact_exchange": 0.186, "orbitals_of_the_edges_r2scan": {"valence": {"O 2p": 0.779, "Pb 6s": 0.212, "Pb 6p": 0.005}, "conduction": {"O 2p": 0.017, "Hf 5d": 0.211, "Ti 3d": 0.751, "Pb 6p": 0.016}}, "gap_eV": {"r²SCAN": 2.662, "HSE06": 3.527, "dielectric-dependent hybrid": 3.729, "that hybrid with spin–orbit coupling": 3.701}, "structure_before_relaxing_A": {"symbols": ["O", "O", "O", "O", "O", "O", "O", "O", "O", "O", "O", "O", "Hf", "Hf", "Hf", "Ti", "Ba", "Pb", "Ba", "Pb"], "cell": [[5.733, 0.0, 0.0], [0.0, 5.733, 0.0], [0.0, 0.0, 8.252789]], "positions": [[1.289925, 1.576575, -0.206325], [4.156425, 1.289925, 0.206325], [1.576575, 4.443075, -0.206325], [4.443075, 4.156425, 0.206325], [0.286643, 0.0, 2.063197], [2.579857, 2.8665, 2.063197], [1.289925, 1.576575, 4.332719], [4.156425, 1.289925, 3.92007], [1.576575, 4.443075, 4.332719], [4.443075, 4.156425, 3.92007], [-0.286643, 0.0, 6.189592], [3.153143, 2.8665, 6.189592], [0.0, 0.0, 0.0], [2.8665, 2.8665, 0.0], [0.0, 0.0, 4.126394], [2.8665, 2.8665, 4.126394], [2.8665, 0.0, 2.063197], [0.0, 2.8665, 2.063197], [2.8665, 0.0, 6.189592], [0.0, 2.8665, 6.189592]]}, "structure_after_relaxing_A": {"symbols": ["O", "O", "O", "O", "O", "O", "O", "O", "O", "O", "O", "O", "Hf", "Hf", "Hf", "Ti", "Ba", "Pb", "Ba", "Pb"], "cell": [[5.733, 0.0, 0.0], [0.0, 5.733, 0.0], [-0.014411, -0.016723, 8.310905]], "positions": [[1.172674, 1.665661, 8.223822], [4.057384, 1.193923, -0.004202], [1.661205, 4.522354, 8.315107], [4.545915, 4.050616, 0.087084], [0.055535, 0.117285, 2.087243], [2.721277, 2.812105, 2.133717], [1.498391, 1.434918, 4.224669], [4.28054, 1.496013, 4.154106], [1.438049, 4.220264, 4.1568], [4.220198, 4.281358, 4.086236], [5.663054, -0.134008, 6.223662], [2.997312, 2.904171, 6.177188], [0.0, -0.0, -0.0], [2.8665, 2.8665, -0.0], [-0.007205, -0.008362, 4.155453], [2.859295, 2.858138, 4.155453], [2.88975, -0.022638, 2.137251], [0.156122, 2.778503, 2.124841], [2.828839, 0.005915, 6.173655], [-0.170533, 2.937774, 6.186064]]}}, {"material": "LaScO₃", "is_an_ordered_model_of_an_alloy": false, "strains_along_the_cell_vectors_in_the_plane_percent": [0.0, 0.0], "principal_strains_in_the_plane_percent": [0.0, 0.0], "strain_along_the_growth_percent": -0.12, "mean_bonds_A": {"Sc–O": 2.104}, "mean_B_O_B_angles_degrees": {"in the plane": 149.3, "across the plane": 147.5}, "electronic_permittivity_r2scan": 4.64, "share_of_exact_exchange": 0.216, "orbitals_of_the_edges_r2scan": {"valence": {"O 2p": 0.96, "La 5p": 0.011, "La 5d": 0.019, "La 4f": 0.006}, "conduction": {"O 2p": 0.022, "Sc 3d": 0.63, "La 5d": 0.099, "La 4f": 0.249}}, "gap_eV": {"r²SCAN": 4.437, "HSE06": 5.776, "dielectric-dependent hybrid": 6.172, "that hybrid with spin–orbit coupling": 6.168}, "structure_before_relaxing_A": {"symbols": ["O", "O", "O", "O", "O", "O", "O", "O", "O", "O", "O", "O", "Sc", "Sc", "Sc", "Sc", "La", "La", "La", "La"], "cell": [[5.733, 0.0, 0.0], [0.0, 5.733, 0.0], [0.0, 0.0, 8.107]], "positions": [[1.289925, 1.576575, -0.202692], [4.156425, 1.289925, 0.202692], [1.576575, 4.443075, -0.202692], [4.443075, 4.156425, 0.202692], [0.286626, 0.0, 2.02675], [2.579874, 2.8665, 2.02675], [1.289925, 1.576575, 4.256192], [4.156425, 1.289925, 3.850808], [1.576575, 4.443075, 4.256192], [4.443075, 4.156425, 3.850808], [-0.286626, 0.0, 6.08025], [3.153126, 2.8665, 6.08025], [0.0, 0.0, 0.0], [2.8665, 2.8665, 0.0], [0.0, 0.0, 4.0535], [2.8665, 2.8665, 4.0535], [2.8665, 0.0, 2.02675], [0.0, 2.8665, 2.02675], [2.8665, 0.0, 6.08025], [0.0, 2.8665, 6.08025]]}, "structure_after_relaxing_A": {"symbols": ["O", "O", "O", "O", "O", "O", "O", "O", "O", "O", "O", "O", "Sc", "Sc", "Sc", "Sc", "La", "La", "La", "La"], "cell": [[5.733, 0.0, 0.0], [0.0, 5.733, 0.0], [0.0, 0.0, 8.097501]], "positions": [[1.182107, 1.69116, 7.6738], [4.048607, 1.17534, 0.423701], [1.684393, 4.55766, 7.6738], [4.550893, 4.04184, 0.423701], [0.56364, 0.175148, 2.024375], [2.30286, 3.041648, 2.024375], [1.182107, 1.69116, 4.472452], [4.048607, 1.17534, 3.625049], [1.684393, 4.55766, 4.472452], [4.550893, 4.04184, 3.625049], [5.16936, -0.175148, 6.073126], [3.43014, 2.691352, 6.073126], [0.0, 0.0, -0.0], [2.8665, 2.8665, -0.0], [0.0, 0.0, 4.048751], [2.8665, 2.8665, 4.048751], [2.921745, -0.229547, 2.024375], [-0.055245, 2.636953, 2.024375], [2.811255, 0.229547, 6.073126], [0.055245, 3.096047, 6.073126]]}}], "superlattice": {"thicknesses_A": {"Ba₀.₅Pb₀.₅Hf₀.₇₅Ti₀.₂₅O₃": 22.9, "LaScO₃": 26.3}, "atoms_held": [1, 3, 6, 8, 11, 14, 17, 20, 23, 26, 29, 31, 34, 36, 39, 42, 45, 48, 51, 53, 56, 59, 63, 66, 70, 73, 76, 79, 82, 85, 89, 92, 95, 98, 102, 105, 108, 111, 115, 118], "structure_before_relaxing_A": {"symbols": ["O", "O", "O", "O", "O", "O", "O", "O", "O", "O", "O", "O", "O", "O", "O", "O", "O", "O", "O", "O", "O", "O", "O", "O", "O", "O", "O", "O", "O", "O", "O", "O", "O", "Hf", "Hf", "Hf", "Hf", "Hf", "Hf", "Hf", "Hf", "Ti", "Ti", "Ti", "Ba", "Ba", "Ba", "Pb", "Pb", "Pb", "Ba", "Ba", "Pb", "Pb", "Pb", "O", "O", "O", "O", "O", "O", "O", "O", "O", "O", "O", "O", "O", "O", "O", "O", "O", "O", "O", "O", "O", "O", "O", "O", "O", "O", "O", "O", "O", "O", "O", "O", "O", "O", "O", "O", "O", "O", "O", "Sc", "Sc", "Sc", "Sc", "Sc", "Sc", "Sc", "Sc", "Sc", "Sc", "Sc", "Sc", "Sc", "La", "La", "La", "La", "La", "La", "La", "La", "La", "La", "La", "La", "La"], "cell": [[5.733, 0.0, 0.0], [0.0, 5.733, 0.0], [-0.03963, -0.045988, 49.171867]], "positions": [[1.147455, 1.636396, 49.084784], [1.172674, 1.665661, 8.223822], [1.158263, 1.648938, 16.534727], [4.042973, 1.1772, 8.306703], [4.028562, 1.160477, 16.617608], [1.675616, 4.539077, 0.004202], [1.661205, 4.522354, 8.315107], [1.646794, 4.505631, 16.626012], [4.531504, 4.033893, 8.397989], [4.517093, 4.01717, 16.708894], [0.055535, 0.117285, 2.087243], [0.041124, 0.100562, 10.398148], [0.026713, 0.083839, 18.709053], [2.721277, 2.812105, 2.133717], [2.706866, 2.795382, 10.444622], [2.692455, 2.778659, 18.755527], [1.498391, 1.434918, 4.224669], [1.48398, 1.418195, 12.535574], [1.469569, 1.401472, 20.846479], [4.28054, 1.496013, 4.154106], [4.266129, 1.47929, 12.465011], [4.251718, 1.462567, 20.775916], [1.438049, 4.220264, 4.1568], [1.423638, 4.203541, 12.467705], [1.409227, 4.186818, 20.77861], [4.220198, 4.281358, 4.086236], [4.205787, 4.264635, 12.397141], [4.191376, 4.247912, 20.708046], [5.663054, 5.598992, 6.223662], [5.648643, 5.582269, 14.534567], [2.997312, 2.904171, 6.177188], [2.982901, 2.887448, 14.488093], [2.96849, 2.870725, 22.798998], [-0.0, 0.0, -0.0], [5.718589, 5.716277, 8.310905], [5.704178, 5.699554, 16.62181], [2.852089, 2.849777, 8.310905], [2.837678, 2.833054, 16.62181], [5.725795, 5.724638, 4.155453], [5.711384, 5.707915, 12.466358], [5.696973, 5.691192, 20.777263], [2.859295, 2.858138, 4.155453], [2.844884, 2.841415, 12.466358], [2.830473, 2.824692, 20.777263], [2.88975, 5.710362, 2.137251], [2.875339, 5.693639, 10.448156], [2.860928, 5.676916, 18.759061], [0.156122, 2.778503, 2.124841], [0.141711, 2.76178, 10.435746], [0.1273, 2.745057, 18.746651], [2.828839, 0.005915, 6.173655], [2.814428, -0.010808, 14.48456], [5.562467, 2.937774, 6.186064], [5.548056, 2.921051, 14.496969], [5.533645, 2.904328, 22.807874], [1.142477, 1.645172, 24.455663], [1.142477, 1.645172, 32.553164], [1.142477, 1.645172, 40.650665], [4.008977, 1.129352, 25.303065], [4.008977, 1.129352, 33.400566], [4.008977, 1.129352, 41.498067], [4.048607, 1.17534, 0.423701], [1.644763, 4.511672, 24.455663], [1.644763, 4.511672, 32.553164], [1.644763, 4.511672, 40.650665], [4.511263, 3.995852, 25.303065], [4.511263, 3.995852, 33.400566], [4.511263, 3.995852, 41.498067], [4.550893, 4.04184, 0.423701], [0.52401, 0.12916, 26.903739], [0.52401, 0.12916, 35.00124], [0.52401, 0.12916, 43.098741], [2.26323, 2.99566, 26.903739], [2.26323, 2.99566, 35.00124], [2.26323, 2.99566, 43.098741], [1.142477, 1.645172, 29.351816], [1.142477, 1.645172, 37.449317], [1.142477, 1.645172, 45.546818], [4.008977, 1.129352, 28.504413], [4.008977, 1.129352, 36.601914], [4.008977, 1.129352, 44.699415], [1.644763, 4.511672, 29.351816], [1.644763, 4.511672, 37.449317], [1.644763, 4.511672, 45.546818], [4.511263, 3.995852, 28.504413], [4.511263, 3.995852, 36.601914], [4.511263, 3.995852, 44.699415], [5.12973, 5.511864, 22.854989], [5.12973, 5.511864, 30.95249], [5.12973, 5.511864, 39.049991], [5.12973, 5.511864, 47.147492], [3.39051, 2.645364, 30.95249], [3.39051, 2.645364, 39.049991], [3.39051, 2.645364, 47.147492], [5.69337, 5.687012, 24.879364], [5.69337, 5.687012, 32.976865], [5.69337, 5.687012, 41.074366], [2.82687, 2.820512, 24.879364], [2.82687, 2.820512, 32.976865], [2.82687, 2.820512, 41.074366], [2.8665, 2.8665, -0.0], [5.69337, 5.687012, 28.928115], [5.69337, 5.687012, 37.025616], [5.69337, 5.687012, 45.123117], [2.82687, 2.820512, 28.928115], [2.82687, 2.820512, 37.025616], [2.82687, 2.820512, 45.123117], [2.882115, 5.457465, 26.903739], [2.882115, 5.457465, 35.00124], [2.882115, 5.457465, 43.098741], [5.638125, 2.590965, 26.903739], [5.638125, 2.590965, 35.00124], [5.638125, 2.590965, 43.098741], [2.771625, 0.183559, 22.854989], [2.771625, 0.183559, 30.95249], [2.771625, 0.183559, 39.049991], [2.771625, 0.183559, 47.147492], [0.015615, 3.050059, 30.95249], [0.015615, 3.050059, 39.049991], [0.015615, 3.050059, 47.147492]]}, "structure_after_relaxing_A": {"symbols": ["O", "O", "O", "O", "O", "O", "O", "O", "O", "O", "O", "O", "O", "O", "O", "O", "O", "O", "O", "O", "O", "O", "O", "O", "O", "O", "O", "O", "O", "O", "O", "O", "O", "Hf", "Hf", "Hf", "Hf", "Hf", "Hf", "Hf", "Hf", "Ti", "Ti", "Ti", "Ba", "Ba", "Ba", "Pb", "Pb", "Pb", "Ba", "Ba", "Pb", "Pb", "Pb", "O", "O", "O", "O", "O", "O", "O", "O", "O", "O", "O", "O", "O", "O", "O", "O", "O", "O", "O", "O", "O", "O", "O", "O", "O", "O", "O", "O", "O", "O", "O", "O", "O", "O", "O", "O", "O", "O", "O", "Sc", "Sc", "Sc", "Sc", "Sc", "Sc", "Sc", "Sc", "Sc", "Sc", "Sc", "Sc", "Sc", "La", "La", "La", "La", "La", "La", "La", "La", "La", "La", "La", "La", "La"], "cell": [[5.733, 0.0, 0.0], [0.0, 5.733, 0.0], [-0.03963, -0.045988, 49.171867]], "positions": [[1.195184, 1.550959, 48.735733], [1.172674, 1.665661, 8.223822], [1.125719, 1.666925, 16.51815], [4.042973, 1.1772, 8.306703], [4.024158, 1.169046, 16.649328], [1.620209, 4.518277, -0.400193], [1.661205, 4.522354, 8.315107], [1.634789, 4.510291, 16.593528], [4.531504, 4.033893, 8.397989], [4.489196, 4.035846, 16.748667], [0.136347, -0.036995, 2.07231], [0.041124, 0.100562, 10.398148], [0.105314, 0.111989, 18.731967], [2.884079, 2.847457, 2.185127], [2.706866, 2.795382, 10.444622], [2.555263, 2.785144, 18.756478], [1.531291, 1.421734, 4.236999], [1.48398, 1.418195, 12.535574], [1.391821, 1.446264, 21.077607], [4.289261, 1.447764, 4.124665], [4.266129, 1.47929, 12.465011], [4.140837, 1.36783, 20.661092], [1.514077, 4.254382, 4.199124], [1.423638, 4.203541, 12.467705], [1.530668, 4.345662, 21.051595], [4.32598, 4.228704, 4.04241], [4.205787, 4.264635, 12.397141], [4.239145, 4.199703, 20.612029], [5.657213, 5.575117, 6.219205], [5.648643, 5.582269, 14.534567], [3.052381, 2.910519, 6.184905], [2.982901, 2.887448, 14.488093], [3.13174, 2.739602, 22.734272], [-0.044071, 0.035033, 0.010529], [5.718589, 5.716277, 8.310905], [5.70169, 5.689709, 16.629259], [2.852089, 2.849777, 8.310905], [2.823516, 2.832223, 16.63735], [5.72108, 5.761406, 4.154757], [5.711384, 5.707915, 12.466358], [5.70624, 5.671709, 20.826197], [2.746817, 2.861146, 4.124667], [2.844884, 2.841415, 12.466358], [2.962064, 2.840331, 20.858008], [2.84159, 5.718792, 2.129306], [2.875339, 5.693639, 10.448156], [2.860392, 5.656304, 18.767668], [-0.358075, 2.955389, 2.197295], [0.141711, 2.76178, 10.435746], [0.146542, 2.678842, 18.692795], [2.831635, 0.010118, 6.184661], [2.814428, -0.010808, 14.48456], [5.48557, 2.970225, 6.188283], [5.548056, 2.921051, 14.496969], [5.877005, 2.816996, 22.849837], [1.233009, 1.589306, 24.503388], [1.142477, 1.645172, 32.553164], [1.140463, 1.644428, 40.647246], [4.04758, 1.137861, 25.214831], [4.008977, 1.129352, 33.400566], [4.006365, 1.132335, 41.499461], [4.025117, 1.157001, 0.094664], [1.750754, 4.569425, 24.497189], [1.644763, 4.511672, 32.553164], [1.640891, 4.512537, 40.649289], [4.515251, 4.02209, 25.319106], [4.511263, 3.995852, 33.400566], [4.505152, 3.999451, 41.498968], [4.568808, 4.023054, 0.185888], [0.529708, 0.120721, 26.891423], [0.52401, 0.12916, 35.00124], [0.514734, 0.133104, 43.089041], [2.286283, 2.98971, 26.881638], [2.26323, 2.99566, 35.00124], [2.253537, 2.995124, 43.087292], [1.154922, 1.643854, 29.338147], [1.142477, 1.645172, 37.449317], [1.114677, 1.650941, 45.532441], [4.026107, 1.132324, 28.477056], [4.008977, 1.129352, 36.601914], [3.98419, 1.114839, 44.724285], [1.657156, 4.508999, 29.343164], [1.644763, 4.511672, 37.449317], [1.640583, 4.523477, 45.511039], [4.531299, 3.987871, 28.494395], [4.511263, 3.995852, 36.601914], [4.507806, 3.986309, 44.704647], [5.237529, 5.710572, 22.819392], [5.134808, 5.512455, 30.94528], [5.12973, 5.511864, 39.049991], [5.179915, 5.512857, 47.130771], [3.396051, 2.641795, 30.945834], [3.39051, 2.645364, 39.049991], [3.32015, 2.697455, 47.122024], [5.741288, 5.641356, 24.867029], [5.69337, 5.687012, 32.976865], [5.688787, 5.688822, 41.067394], [2.857544, 2.826867, 24.867028], [2.82687, 2.820512, 32.976865], [2.822944, 2.821205, 41.069587], [2.862952, 2.887242, -0.001312], [5.703733, 5.682528, 28.915364], [5.69337, 5.687012, 37.025616], [5.697125, 5.679156, 45.097168], [2.843128, 2.822985, 28.913758], [2.82687, 2.820512, 37.025616], [2.798692, 2.824838, 45.11328], [2.902463, 5.467953, 26.860674], [2.882115, 5.457465, 35.00124], [2.87503, 5.456249, 43.094764], [5.6602, 2.581079, 26.883636], [5.638125, 2.590965, 35.00124], [5.629993, 2.592235, 43.096237], [2.834942, 0.129874, 22.850855], [2.774847, 0.182595, 30.944598], [2.771625, 0.183559, 39.049991], [2.777577, 0.186101, 47.127346], [0.023002, 3.048024, 30.939779], [0.015615, 3.050059, 39.049991], [-0.037469, 3.024779, 47.15139]]}}, "run_times": ["r²SCAN relaxation of a strained layer in the DFT code, 4 runs (20 atoms): 45 to 114 s each on 16 vCPUs (AMD EPYC, Intel Xeon).", "r²SCAN bands and permittivity of a strained layer in the DFT code, 2 runs (20 atoms): 61 to 194 s each on 16 vCPUs (AMD EPYC).", "r²SCAN, HSE06, dielectric-dependent hybrid and spin–orbit levels of a strained layer in the DFT code, 2 runs (20 atoms): 133 to 216 s each on 16 vCPUs (AMD EPYC).", "r²SCAN relaxation of the superlattice (120 atoms): 266 s on 16 vCPUs (AMD EPYC)."]}